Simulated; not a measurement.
{"formula": "LiAlSi2O6", "space_group": "C2/c", "property": "point defect", "of": {"defect": "B on Si's site"}, "method": {"name": "r²SCAN supercell at one k-point, searched from several starting structures in PBEsol, corrected for its size, and set against HSE06's band edges", "program": "VASP 6.6.1, with our DFT code for the band edges and the permittivity, and pydefect 0.10.1 for the correction", "known_error": "Twenty-four acceptors' levels were 0.26 eV from measured ones on average, and mostly too deep; formation energies were 0.5 eV off for Schottky and Frenkel pairs, nearly all in halides, and a like calculation of neutral oxygen vacancies was 0.8 eV off."}, "notes": ["Charges from +3 to −1 were calculated, in a supercell of 80 atoms whose images lie 9.5 Å apart. There, at one mean-value k-point, away from Γ, VASP relaxed 18 defect structures with PBEsol, and then, with r²SCAN, the best at each charge that the defect held. A relaxation stops, often at its first step in the second functional, once it is predicted to gain under 4 meV more in the first or 8 meV in the second, and that gain is counted. One that runs out of steps may have up to 50 meV left. The size correction (after Kumagai and Oba) uses a static permittivity of 7.0 to 13.4 by axis.", "The remaining notes are on the crystal's structure and ground state.", "The gap in r²SCAN is typically 20 to 30% too narrow, by our tests."], "values": {"host_band_gap_eV": 7.54, "stable_charges": [2, 0, -1], "further_charges_may_be_stable": true, "transition_levels": [{"charges": "+2/0", "above_valence_band_eV": 0.61, "below_conduction_band_eV": 6.94}, {"charges": "0/-1", "above_valence_band_eV": 1.77, "below_conduction_band_eV": 5.77}], "formation_energy_with_fermi_level_at_valence_band_top_eV": {"+3": 1.18, "+2": 0.9, "+1": 1.53, "0": 2.11, "-1": 3.88}, "formation_energy_with_fermi_level_in_mid_gap_eV": 0.11, "growth_for_these_energies": {"favours_the_defect": "most", "chemical_potentials_from_elements_at_0_K_eV": {"B": -4.84, "Si": -6.86}, "in_equilibrium_with": ["the phases into which the crystal would decompose, in its place", "O₂ gas at 1000 K and 1 bar", "solid SiO₂ from the Materials Project", "solid LiAlSiO₄ from the Materials Project", "solid Li₃B₇O₁₂ from the Materials Project", "solid Al₁₆Si₂B₆O₃₇ from OQMD"]}, "unpaired_electrons": {"+2": 1, "0": 1, "-1": 0}, "capture_of_a_carrier": {"charge_before": 0, "captures": "electron", "zero_phonon_line_eV": 5.77, "relaxation_energy_eV": 1.65, "mean_phonon_energy_meV": 89, "huang_rhys_factor": 18.6, "classical_barrier_to_nonradiative_capture_eV": 2.57, "emission_peak_if_radiative_eV": 4.12, "emission_width_at_300_K_eV": 0.93}}, "structure": {"cell": {"a": 9.495, "b": 8.388, "c": 5.221, "beta": 110.42}, "sites": [["Li", "4e", 0, 0.2284, 0.25], ["Al", "4e", 0, 0.5929, 0.25], ["Si", "8f", 0.2061, 0.0937, 0.7416], ["O", "8f", 0.1095, 0.4171, 0.1416], ["O", "8f", 0.1348, 0.2673, 0.6997], ["O", "8f", 0.1441, 0.0158, 0.4367]], "relaxed_in": "r²SCAN", "starting_structure": "a measured one from the Crystallography Open Database"}, "ground_state": {"method": "r²SCAN", "program": "our DFT code", "energy_above_hull_meV_per_atom": 7, "magnetic_order": "none"}, "notes_on_the_results": {"notes": ["Aligned by the mean electrostatic potential, HSE06's valence-band top lies 0.88 eV below r²SCAN's, and its conduction-band bottom 0.20 eV above r²SCAN's, whose gap is 6.46 eV with the supercell's settings. Unless it is said below, a deep level stays put while those edges move, so its depth changes by that edge's shift.", "The level (+2/0) takes more than one electron at once, but there the charge +1 lies 0.03 eV higher, so near that a negative U isn't shown.", "At a charge of −1, it has 4 O at 1.45 to 1.53 Å, where Si had 4 O at 1.59 to 1.64 Å. At a charge of 0, with one unpaired electron and 67% of the atoms' spin on one O, it has 4 O at 1.48 Å, where Si had 4 O at 1.59 to 1.64 Å. At a charge of +2, with one unpaired electron and 81% of the atoms' spin on two O, it has 3 O at 1.34 to 1.49 Å, where Si had 4 O at 1.59 to 1.64 Å (of which 1 O is now 2.06 Å away), and lies 0.4 Å off the site, and one O atom has moved 1.7 Å off its site, and two O have formed a bond of 1.36 Å.", "At a charge of +1 it or the atoms near it can rearrange, but the best such structure that was found misses being stable by 0.03 eV where it comes nearest: it has 3 O at 1.36 to 1.42 Å, where Si had 4 O at 1.59 to 1.64 Å (of which 1 O is now 2.02 Å away), and lies 0.4 Å off the site, and one O atom has moved 1.4 Å off its site, and two O have formed a bond of 1.50 Å.", "These energies put the crystal 7 meV per atom above its competing phases of other formulas, which is within the functional's error, so it is taken as level with them, which narrows the chemical potentials' range or fixes them.", "At a charge of 0 the defect can capture an electron from the conduction-band bottom, which frees 5.77 eV. The atoms then move, by 2.3 amu^½ Å in mass-weighted distance, and give 1.65 eV to phonons, so the emission peaks at 4.12 eV. Of that relaxation, 0.57 eV is the correction for the cell's size, mostly for the ions' polarisation beyond it. The motion and its forces are only those within the cell. By the forces that set off that motion, the phonons' mean energy is 89 meV, and so the Huang–Rhys factor is 19. That makes the band 0.90 eV wide at half its height in the cold, and 0.93 eV at 300 K. The two states' parabolas cross 2.6 eV up, which is the classical barrier to capture without light. Any error in HSE06's gap passes into these energies. Stiff modes rule the phonons' mean energy, so the Huang–Rhys factor is a lower bound. In our tests in GaN, this method's emission peaks were 0.15 to 0.9 eV too low.", "O₂ is taken as no richer than at 1000 K and 1 bar, and all else is at 0 K. With the Fermi level less than 3.66 eV below the conduction-band bottom its energy is below zero, so it would form until it had pushed the Fermi level back.", "At a charge of +3, where it isn't stable, the last carriers may be the band's own, which only so small a cell holds near the defect. The level (+2/0) lies inside r²SCAN's own valence band, and would leave the gap if it moved with that edge to HSE06's. By this method, the last hole at a charge of +2 is bound hardly more deeply, if at all, than one that traps itself in the perfect crystal, which gains 1.02 eV with its self-interaction avoided. So it may belong or pass to the host, and that charge may not be stable. Only the nearest neighbours are listed, so longer bonds may be left out. HSE06 often makes so wide a gap too narrow, by a few tenths of an eV or, in the widest, by over 2 eV, so levels may lie further from one edge or both than is given, and one just inside the true gap may be missed. The edges' error also passes into the formation energies of charged states, and of those with a shallow or localised carrier."]}, "run_times": {"this_property": ["Our DFT code, r²SCAN single point (20 atoms, 48 k-points): 7 s on 4 vCPUs (AMD EPYC).", "Our DFT code, HSE06 single point with band energies (20 atoms, 30 k-points, bands at 1 k-point): 32 s on 16 vCPUs (AMD EPYC).", "Our DFT code, r²SCAN single point with band energies (20 atoms, 96 k-points, bands at 4 k-points): 13 s on 4 vCPUs (AMD EPYC).", "Our DFT code, r²SCAN DFPT Γ-point phonons, permittivity and Born charges with their ground state (20 atoms, 48 k-points, further k-points of its own for the field's response): 26 s on 16 vCPUs (AMD EPYC).", "pydefect, finite-size charge corrections, 21 runs: 2 to 3 s each on 4 vCPUs (AMD EPYC), summing to 44 s.", "Its runs, timed or not, include those on the perfect crystal, and any on an element, but not those behind its hull of competing phases."]}}